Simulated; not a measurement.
{"formula": "SrCaV2O6", "space_group": "Pmc2_1", "property": "effective masses", "method": {"name": "r²SCAN+U without spin–orbit coupling or phonons, as the bare bands' conductivity masses, averaged over each edge's carriers at 300 K", "program": "The DFT code and BoltzTraP2 26.3.1"}, "notes": ["A carrier's mass is the harmonic mean over directions.", "The distance to the next band is the least at one k-point, among the states within 0.1 eV of the edge.", "The moments are held in their order, which a real crystal may have lost at 300 K. Another order, even of nearly the same energy, can halve or double a heavy mass.", "These masses can depend strongly on the U, and with the same U two codes differed by a quarter in one of our tests. Real carriers in such a crystal may hop as small polarons, which are left out.", "Coordinates of k are in the reciprocal axes of the conventional cell.", "The remaining notes are on the crystal's structure and ground state.", "r²SCAN+U can choose the wrong magnetic order, or give one to a crystal that really has none.", "A U can give moments to a compound with one d electron that really has none, as it does the metal SrVO₃, and VO₂, whose ions really pair."], "caution": "Some of these results are doubtful; see the notes after them.", "structure": {"cell": {"a": 7.793, "b": 5.37, "c": 5.335}, "sites": [["Sr", "2a", 0, 0.2481, 0], ["Ca", "2b", 0.5, 0.2476, 0.034], ["V", "4c", 0.2547, 0.2485, 0.5128], ["O", "2a", 0, 0.2844, 0.5135], ["O", "2b", 0.5, 0.1979, 0.5042], ["O", "4c", 0.2359, 0.0359, 0.2421], ["O", "4c", 0.2786, 0.4639, 0.7803]], "relaxed_in": "r²SCAN+U (U = 1 eV on V)", "starting_structure": "a calculated one from the Alexandria database"}, "values": {"electron_mass_mₑ": 0.91, "electron_masses_by_direction_mₑ": {"along c": 0.61, "along b": 0.68, "along a": 5.6}, "electron_density_of_states_mass_mₑ": 1.2, "effective_density_of_conduction_states_at_300_K_per_cm3": 3.3e+19, "conduction_bottom_at": "Γ", "distance_to_the_next_conduction_band_of_its_spin_eV": 0.61, "hole_mass_mₑ": 4.5, "hole_masses_by_direction_mₑ": {"along c": 3.7, "along b": 4.1, "along a": 6.3}, "hole_density_of_states_mass_mₑ": 10, "effective_density_of_valence_states_at_300_K_per_cm3": 8.4e+20, "valence_top_at": "zone-boundary point k = (0, 0.5, 0)", "distance_to_the_next_valence_band_of_its_spin_eV": 0.0}, "ground_state": {"method": "r²SCAN+U", "program": "dft", "energy_above_hull_meV_per_atom": 30, "magnetic_order": "antiferromagnetic"}, "notes_on_the_results": {"notes": ["HSE06 puts the valence top at zone-boundary point k = (0.5, 0, 0), so the holes' masses may differ from these.", "The gap of these bands, 0.23 eV, is well under HSE06's, 1.59, but HSE06 can overstate the gaps of such compounds, so either may be the nearer.", "The real crystal may be a metal, without these band edges."], "on_the_method": {"known_error": "We have no test on magnets or on bands as narrow as its holes', whose masses depend strongly on the functional and the U, and whose real carriers often hop as small polarons."}}, "run_times": {"this_property": ["r²SCAN+U single point with band energies, 6 runs (20 atoms, 192 k-points, spin-polarised): from 36 s (bands at 16 k-points) to 1.9 min (bands at 320 k-points) on 16 vCPUs (AMD EPYC), summing to 7.3 min.", "BoltzTraP2, band interpolation and Boltzmann transport (20 atoms, 6 bands, 613 irreducible k-points): 25 s on 4 vCPUs (Intel Xeon).", "Together these used 2.0 vCPU-hours."]}}